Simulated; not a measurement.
{"formula": "CaAl2Si3O10·2H2O", "space_group": "Cc", "property": "Bader charges", "method": {"name": "r²SCAN, with Bader's analysis of the density", "program": "our DFT code", "known_error": "In our tests on over 100 crystals, our DFT code's and VASP's mean charges of an element differed by 0.01 e in the median, and by about 0.3 e at most, in perchlorates, where our DFT code's match a calculation with all the electrons."}, "notes": ["Sites are numbered by element in the order of the structure's list, and are given only where an element's atoms differ by 0.05 e or more.", "A Bader charge is not an oxidation state: in a salt it's usually smaller, and in an alloy it also counts how the atoms share the space.", "Our own script averages the atoms' charges, and gives any maximum of the density on a bond between two like atoms of a non-metal or metalloid to those atoms.", "The remaining notes are on the crystal's structure and ground state.", "The gap in r²SCAN is typically 20 to 30% too narrow, by our tests."], "structure": {"cell": {"a": 6.521, "b": 18.126, "c": 9.957, "beta": 109.11}, "sites": [["Ca", "4a", -0.0035, 0.1448, -0.0006], ["Al", "4a", 0.0667, 0.3398, 0.13], ["Al", "4a", 0.3847, 0.0834, 0.2643], ["H", "4a", 0.0082, 0.1358, 0.7163], ["H", "4a", 0.1192, 0.4559, 0.4871], ["H", "4a", 0.1972, 0.4135, 0.6331], ["H", "4a", 0.2447, 0.1092, 0.7923], ["Si", "4a", 0.1942, 0.2217, 0.367], ["Si", "4a", 0.267, 0.0294, 0.5211], ["Si", "4a", 0.3539, 0.3736, 0.9303], ["O", "4a", 0.0165, 0.0562, 0.4518], ["O", "4a", 0.1213, 0.1319, 0.81], ["O", "4a", 0.1497, 0.389, 0.789], ["O", "4a", 0.1813, 0.3038, 0.3013], ["O", "4a", 0.215, 0.161, 0.2516], ["O", "4a", 0.2307, 0.4228, 0.5452], ["O", "4a", 0.2639, 0.0512, 0.091], ["O", "4a", 0.2805, 0.3633, 0.0689], ["O", "4a", 0.3787, 0.023, 0.3983], ["O", "4a", 0.4013, 0.087, 0.6416], ["O", "4a", 0.4098, 0.2265, 0.5087], ["O", "4a", 0.4818, 0.2991, 0.91]], "relaxed_in": "r²SCAN", "starting_structure": "a calculated one from the Materials Project"}, "values": {"mean_charges_e": {"Ca": 1.68, "Al": 2.58, "H": 0.63, "Si": 3.34, "O": -1.62}, "charges_of_unlike_sites_e": {"O1": -1.7, "O2": -1.28, "O3": -1.67, "O4": -1.68, "O5": -1.69, "O6": -1.29, "O7": -1.68, "O8": -1.67, "O9": -1.68, "O10": -1.69, "O11": -1.69, "O12": -1.69}, "mean_basin_volumes_Å3": {"Ca": 13.1, "Al": 3.5, "H": 1.9, "Si": 2.7, "O": 18.6}}, "ground_state": {"method": "r²SCAN", "program": "our DFT code", "energy_above_hull_meV_per_atom": 21, "magnetic_order": "none"}, "notes_on_the_results": {"notes": ["The basins leave out 7% of the cell, where the density is under 0.001 electrons per bohr³."]}, "run_times": {"this_property": ["Our DFT code, r²SCAN single point with Bader charges (44 atoms, 80 k-points): 39 s on 16 vCPUs (AMD EPYC)."]}}